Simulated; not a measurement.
{"formula": "AcOCl", "space_group": "P4/nmm", "property": "dielectric response", "method": {"name": "r²SCAN perturbation theory, at 0 K", "program": "dft", "known_error": "In our tests against measurements, in r²SCAN, electronic permittivities of main-group and closed-shell compounds were typically 4% too high (65 crystals), and static ones under 20 were 4% off (85, mostly measured at room temperature)."}, "notes": ["The indices and the reflectance, at normal incidence, hold well below the gap and above the vibrations, and the polarisability is by Clausius and Mossotti's relation. A single permittivity is a mean over directions, and the single index and the reflectance follow from the mean electronic permittivity. The principal indices are listed lowest first, and the birefringence is their spread.", "Tensors have x along a and y in the plane of a and b, and a Born tensor is that of the atom at its site's listed position, with a row for each direction of the field.", "The listed frequencies are harmonic, at Γ and transverse, with each degenerate set given once. Stability away from Γ wasn't calculated.", "The values leave out spin–orbit coupling.", "The remaining notes are on the crystal's structure and ground state.", "The gap in r²SCAN is typically 20 to 30% too narrow, by our tests."], "values": {"static_permittivity": 13.3, "electronic_permittivity": 3.77, "ionic_permittivity": 9.49, "refractive_index": 1.94, "principal_refractive_indices": [1.918, 1.954, 1.954], "birefringence": 0.036, "reflectance_below_the_gap": 0.103, "electronic_polarisability_Å3_per_formula_unit": 7.42, "static_permittivity_tensor": [[14.9, 0, 0], [0, 14.9, 0], [0, 0, 10.1]], "electronic_permittivity_tensor": [[3.82, 0, 0], [0, 3.82, 0], [0, 0, 3.68]], "born_charges_e": [{"site": "Ac", "mean": 4.02, "tensor": [[4.22, 0, 0], [0, 4.22, 0], [0, 0, 3.63]]}, {"site": "O", "mean": -2.62, "tensor": [[-2.86, 0, 0], [0, -2.86, 0], [0, 0, -2.16]]}, {"site": "Cl", "mean": -1.4, "tensor": [[-1.36, 0, 0], [0, -1.36, 0], [0, 0, -1.48]]}], "infrared_active_frequencies_cm-1": [111, 141, 294, 446], "permittivity_that_each_adds": [4.18, 1.78, 3.17, 0.34], "other_optical_frequencies_cm-1": [95, 146, 157, 188, 318, 403], "highest_polar_longitudinal_frequency_cm-1": 512}, "structure": {"origin_choice": 2, "cell": {"a": 4.258, "c": 7.138}, "sites": [["Ac", "2c", 0.25, 0.25, 0.1775], ["O", "2a", 0.75, 0.25, 0], ["Cl", "2c", 0.25, 0.25, 0.632]], "relaxed_in": "r²SCAN", "starting_structure": "a measured one from the Crystallography Open Database"}, "ground_state": {"method": "r²SCAN", "program": "dft", "energy_above_hull_meV_per_atom": 0, "magnetic_order": "none"}, "notes_on_the_results": {"notes": ["Of the 9.49 that the ions add to the mean permittivity, 4.18 comes from the vibration at 111 cm⁻¹ (kinetic energy 86% Cl and 14% Ac), 3.17 from that at 294 cm⁻¹ (94% O) and 1.78 from that at 141 cm⁻¹ (84% Cl and 15% Ac). The polar vibrations' mean frequency, weighted by what each adds and taken over inverse squares, is 142 cm⁻¹.", "The lowest optical vibration's kinetic energy is 99% Ac, and the highest one's 93% O.", "The structure's symmetry forbids piezoelectricity."]}, "run_times": {"this_property": ["r²SCAN DFPT Γ-point phonons, permittivity and Born charges with their ground state (6 atoms, 64 k-points, 64-point k-mesh for the field's response in a reduced basis, 288-point k-mesh for the sum of the electric susceptibility): 2.1 min on 4 vCPUs (AMD EPYC)."]}}